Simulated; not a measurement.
{"formula": "MgIr2", "space_group": "P6_3/mmc", "property": "optical response and colour of a metal", "method": {"name": "r²SCAN", "program": "dft", "known_error": "In our tests on 21 metals, its reflectance near 633 nm missed the measured one by 4 percentage points in the median, but by 19 to 28 in copper, TiN and AuAl₂, and in an earlier test by 38 in VN."}, "notes": ["The spectrum is that of independent particles, without local fields or spin–orbit coupling. The free electrons' damping isn't calculated, but taken as 0.1 eV. The transitions between bands are smeared by 0.1 eV, and their lifetimes, which would smooth peaks and dips, are left out.", "A reflectance is a flat surface's at normal incidence, and the colour is that of its mirror reflection in daylight. They and ε are means over polarisations. The film is free-standing and has that mean ε, and the sunlight is AM1.5G. The sphere is far smaller than the wavelength, and a value for a range is a mean over photon energy. The dip is the lowest clear local minimum from 390 to 750 nm, and its place is only rough.", "The lowest plasmon is taken as the first energy at which ε₁ rises through zero with an ε₂ under 2, or under 5 if that zero is sharp. The strongest peak of energy loss can lie far higher. Over 8 eV ε₁ often grazes zero, so the plasmon can be many eV wide, and another zero could have counted. Its energy hasn't been tested against measurement."], "structure": {"cell": {"a": 5.166, "c": 8.39}, "sites": [["Mg", "4f", "1/3", "2/3", 0.0695], ["Ir", "2a", 0, 0, 0], ["Ir", "6h", 0.828, 0.656, 0.25]], "relaxed_in": "r²SCAN", "starting_structure": "a measured one from the Crystallography Open Database"}, "values": {"unscreened_plasma_energy_of_free_electrons_eV": 4.57, "least_unscreened_plasma_energy_over_polarisations_eV": 4.13, "polarisation_of_plasmon_and_onset": "across c", "lowest_plasmon_eV": 16.74, "interband_onset_eV": null, "reflectance_percent": {"450 nm": 65, "550 nm": 65, "633 nm": 60, "650 nm": 61}, "permittivity_at_633_nm": {"ε1": -0.46, "ε2": 32}, "dip_in_reflectance": {"wavelength_nm": 630, "reflectance_percent": 60}, "interband_ε2": {"0.5 eV": 36, "0.75 eV": 22, "1 eV": 36, "1.25 eV": 44, "1.5 eV": 43, "2 eV": 32, "3 eV": 15, "5 eV": 7.3}, "plasmonic_quality_−ε1/ε2_at_633_nm": 0.01, "colour_CIELAB": {"L*": 84, "a*": -3, "b*": 0, "C*": 3}, "sunlight_absorbed_by_an_opaque_piece_percent": 37, "daylight_through_a_10_nm_film_percent": 13, "width_of_hyperbolic_range_eV": 0.0, "absorption_of_a_small_sphere_in_water_um2_per_um3": {"400 to 700 nm": 11, "700 to 1350 nm": 3.3}, "mean_interband_ε2_from_800_to_2500_nm": 35}, "ground_state": {"method": "r²SCAN", "program": "dft", "energy_above_hull_meV_per_atom": 16, "magnetic_order": "none"}, "notes_on_the_results": {"notes": ["The free electrons' plasma energy is 4.57 eV (4.8 across c and 4.1 along c). The plasmon is given for light polarised across c, where the crystal conducts best. That polarisation's ε₁ first rises through zero at 0.81 eV, but with an ε₂ of 29 that is too damped to count as a plasmon. The lowest zero that is sharp, or has little loss, is the plasmon at 16.74 eV.", "Up to 8 eV, the mean ε₂ of the transitions between bands has a local peak of 44 at 1.4 eV. For light polarised across c, the ε₂ of the transitions between bands is already over 1 at 0.3 eV, the lowest energy that is looked at, so no onset is given. A clear window, in which it stays under 1 just above the plasmon, is looked for only where the plasmon lies under 5 eV.", "At 633 nm, by axis, ε is −3.4 + 37i across c and 5.4 + 22i along c. Depending on the polarisation, it reflects 65% across c and 52% along c, a contrast of 13 points.", "The absorption of a small sphere of it in water has no strong, clear peak between 0.5 and 5 eV, but rises to 73 μm² per μm³ by 5 eV. The sphere's plasmon needs ε₁ near −3.5 and a small ε₂.", "From 1.47 eV to 2.40 eV, ε₁ is negative for one polarisation and positive for another, and that is the widest of several such stretches. But to count as hyperbolic it has to be larger in size than ε₂ in both, and no such range is 0.05 eV wide. Within that stretch it comes nearest at 2.16 eV, where ε is −11 + 35i across c and 9.1 + 29i along c."]}, "run_times": {"this_property": ["r²SCAN single point with independent-particle optics (12 atoms, 486 k-points, 99 empty bands): 29 min on 4 vCPUs (AMD EPYC)."]}}